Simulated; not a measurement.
{"series": "Knocking W, kicked with all its shared ligands, off bare W(110), along the normal, after a modification (added Cl)", "what_changes": "the coverage, and with it the site", "about": "These values are gathered from the members' own records, and the series may have further members that aren't given here. A pair of members is compared in the methods that have both. The methods disagree on it if two put it in opposite orders, each by more than any stated margin, and it's otherwise too close to tell if one is within that margin. Signs are counted likewise. A percentage is null where the mean size is within the margin. Agreement between methods doesn't show that they're right.", "quantities": [{"quantity": "the least kick that takes it off, in eV", "methods_and_checks": ["Molecular dynamics in r²SCAN in VASP, on few k-points, with each threshold found to within 3%. Where surfaces are compared, each has one site, chosen for its few bonds to the host, and beside a foreign atom if any is. It needn't be the easiest site. A group's atoms all get the same velocity, and the threshold for a recoil of just one of them could be quite different. A sample was searched again in other functionals. Three thresholds in r²SCAN were checked against electron-beam damage. A threshold's largest part is the energy to free an atom, which was checked by 24 elements' cohesive energies, without zero-point or spin–orbit terms. In r²SCAN those are a mean of 0.36 eV (6%) off, and the differences between elements 0.51 eV (25%), of which 94% have the right sign. The three thresholds meet the marks that were set beforehand, but those differences miss theirs, of 20%, so a comparison between elemental solids is rough."], "members": [{"member": "4 in the cell, or 4.7 per nm²: WCl₂ from atom 50, with 14 bonds to W", "note": "Its own record lists doubts.", "r²SCAN": 11.7}, {"member": "6 in the cell, or 7.1 per nm²: WCl₂ from atom 54, with 14 bonds to W", "note": "Its own record lists doubts.", "r²SCAN": 11.6}]}, {"quantity": "the frozen removal energy, in eV", "methods_and_checks": ["In VASP, on few k-points. The energy to take the kicked atoms far away with every atom frozen, theirs and the slab's, as single points on the r²SCAN structure. The slab and the free atoms are each neutral, and each the lowest that a few starting spins led to. The other methods start from r²SCAN's electronic states, and only rVV10 has long-range dispersion. Nothing relaxes, so it's more than a desorption energy. It can't be measured."], "members": [{"member": "4 in the cell, or 4.7 per nm²: WCl₂ from atom 50, with 14 bonds to W", "note": "Its own record lists doubts.", "r²SCAN": 12.25, "r²SCAN+rVV10": 12.98, "PBEsol": 13.46, "RPBE": 10.54}, {"member": "6 in the cell, or 7.1 per nm²: WCl₂ from atom 54, with 14 bonds to W", "note": "Its own record lists doubts.", "r²SCAN": 12.39, "r²SCAN+rVV10": 13.15, "PBEsol": 13.63, "RPBE": 10.63}], "agreement": {"margin": 0.1, "all methods": {"on_each_member's_sign": {"agree": 2, "disagree": 0}, "on_each_pair's_order": {"agree": 0, "disagree": 0, "too_close_to_tell": 1}}, "r²SCAN+rVV10 against r²SCAN": {"on_each_member's_sign": {"agree": 2, "disagree": 0}, "on_each_pair's_order": {"agree": 1, "disagree": 0}, "mean_difference": 0.745, "mean_absolute_difference_as_percent_of_the_mean_size": 6.0, "mean_absolute_difference_in_changes_between_members_as_percent_of_their_mean_size": 21.4}, "PBEsol against r²SCAN": {"on_each_member's_sign": {"agree": 2, "disagree": 0}, "on_each_pair's_order": {"agree": 1, "disagree": 0}, "mean_difference": 1.23, "mean_absolute_difference_as_percent_of_the_mean_size": 9.9, "mean_absolute_difference_in_changes_between_members_as_percent_of_their_mean_size": 21.4}, "RPBE against r²SCAN": {"on_each_member's_sign": {"agree": 2, "disagree": 0}, "on_each_pair's_order": {"agree": 0, "disagree": 0, "too_close_to_tell": 1}, "mean_difference": -1.74, "mean_absolute_difference_as_percent_of_the_mean_size": 14.1, "mean_absolute_difference_in_changes_between_members_as_percent_of_their_mean_size": 35.7}}}]}